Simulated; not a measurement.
{"formula": "VPt6Sn", "space_group": "P4/mmm", "property": "altermagnetism and spin splitting", "method": {"name": "r²SCAN", "program": "dft", "known_error": "Its classing of a given order agreed with a second analysis for all 137 antiferromagnets in our tests, so it is as sure as the calculated order and structure."}, "notes": ["The values leave out spin–orbit coupling.", "The remaining notes are on the crystal's structure and ground state.", "r²SCAN can give a metal moments that are too large, or that the real one lacks, and can choose the wrong order."], "caution": "The crystal's structure or ground state is in some doubt; see the notes after the results.", "values": {"is_altermagnet": false, "largest_spin_moment_within_a_sphere_μB": 1.48}, "structure": {"cell": {"a": 3.953, "c": 7.97}, "sites": [["V", "1a", 0, 0, 0], ["Pt", "1c", 0.5, 0.5, 0], ["Pt", "1d", 0.5, 0.5, 0.5], ["Pt", "4i", 0, 0.5, 0.238], ["Sn", "1b", 0, 0, 0.5]], "relaxed_in": "r²SCAN", "starting_structure": "a calculated one from the Alexandria database"}, "ground_state": {"method": "r²SCAN", "program": "dft", "energy_above_hull_meV_per_atom": 3, "magnetic_order": "antiferromagnetic", "kind_of_order_is_decided_in_this_method": false}, "notes_on_the_results": {"notes": ["In the calculated order, spins are parallel out to 7.91 Å, and opposed in all of the V–V pairs at 7.97 Å and in none at 8.84 Å. The real crystal's pattern can be another.", "It isn't an altermagnet, since a translation takes one spin's atoms to the other's, which makes the two spins' bands the same at every k-point. None of the orders that were searched is one.", "The remaining notes are on the crystal's structure and ground state.", "The magnetic order is undecided, since the lowest states are too close to rank with confidence."]}}